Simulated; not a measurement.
{"series": "SiFI2* → SiFI* + I*, on the clean faces of conductors", "what_changes": "the face", "about": "These values are gathered from the members' own records, and the series may have further members that aren't given here. A pair of members is compared in the methods that have both. The methods disagree on it if two put it in opposite orders, each by more than any stated margin, and it's otherwise too close to tell if one is within that margin. Signs are counted likewise. A percentage is null where the mean size is within the margin. Agreement between methods doesn't show that they're right.", "quantities": [{"quantity": "the reaction's energy, in eV"}, {"quantity": "the barrier, as the rise from the reactants to the highest of them, the top and the products, in eV", "methods_and_checks": ["Plane-wave PAW DFT. rev-vdW-DF2 made the structures and vibrations, from starts that learned potentials proposed, and r²SCAN+rVV10, optB88-vdW and RPBE are single points on those structures. optB88-vdW is close kin to rev-vdW-DF2, so their agreement shows little, and RPBE has no dispersion, so it binds large fragments too weakly. A star marks what is adsorbed. Each fragment is alone in its cell on a clean face, where a film that grows is crowded and rough. Energies are electronic, with no zero-point energy unless they say so. Against 15 barriers of small molecules on Ru, Rh, Ir and NiAl, derived from measurements (three are those of functionals that match molecular beams, one of them RPBE), the mean absolute error was 0.41 eV (46% of the mean size) in rev-vdW-DF2, 0.50 (55%) in r²SCAN+rVV10, 0.35 (39%) in optB88-vdW and 0.16 (18%) in RPBE. On average rev-vdW-DF2 put the 7 from the gas 0.56 eV (77%) too low, the 5 splittings on the surface 0.29 eV (31%) too low and the 3 recombinations 0.28 eV (22%) too high. In rev-vdW-DF2, 29 differences between them of over 0.2 eV (0.87 on average) were 58% off, and 86% had the right sign. So rev-vdW-DF2 missed our pass mark (0.2 eV and 25%, with differences under 50% off and 85% right in sign). RPBE met it. Trends between faces are barely tested. No measured case had a halogen, a precursor or a large ligand, or was on Mo or a silicide."], "members": [{"member": "C49-TiSi₂(021)", "note": "On the lowest proposed path DFT found no saddle, and its start relaxed straight to the products.", "r²SCAN+rVV10": 0.2, "optB88-vdW": 0.12, "RPBE": 0.15}, {"member": "C54-TiSi₂(111)", "rev-vdW-DF2": 0.09, "r²SCAN+rVV10": 0.08, "optB88-vdW": 0.09, "RPBE": 0.05}, {"member": "C54-TiSi₂(131)", "rev-vdW-DF2": 0.05, "r²SCAN+rVV10": 0.07, "optB88-vdW": 0.04}, {"member": "CoSi(100)", "rev-vdW-DF2": 0.23, "r²SCAN+rVV10": 0.26, "optB88-vdW": 0.23, "RPBE": 0.23}, {"member": "CoSi₂(110)", "rev-vdW-DF2": 0.11, "r²SCAN+rVV10": 0.03, "optB88-vdW": 0.11, "RPBE": 0.04}, {"member": "CoSi₂(111)", "rev-vdW-DF2": 0.02, "r²SCAN+rVV10": 0.0, "optB88-vdW": 0.05}, {"member": "CsCl-type RuSi(110)", "rev-vdW-DF2": 0.32, "r²SCAN+rVV10": 0.35, "optB88-vdW": 0.32, "RPBE": 0.36}, {"member": "HfSi(210)", "rev-vdW-DF2": 0.08, "r²SCAN+rVV10": 0.1, "optB88-vdW": 0.08, "RPBE": 0.08}, {"member": "IrSi(011)", "note": "On a rigid slab the saddle has no imaginary mode, so its lowest one is left out of the rates.", "rev-vdW-DF2": 0.1, "r²SCAN+rVV10": 0.12, "optB88-vdW": 0.09, "RPBE": 0.19}, {"member": "MnP-type RhSi(011)", "note": "In DFT a rough band between a minimum of the reactants and one of the products showed no saddle above both, so the top is the highest minimum on it.", "rev-vdW-DF2": 0.0, "r²SCAN+rVV10": 0.0, "optB88-vdW": 0.0, "RPBE": 0.0}, {"member": "Mo₃Si(110)", "rev-vdW-DF2": 0.22, "r²SCAN+rVV10": 0.23, "optB88-vdW": 0.23, "RPBE": 0.25}, {"member": "Mo₅Si₃(110)", "note": "Further bonds part past its top.", "rev-vdW-DF2": 0.07, "r²SCAN+rVV10": 0.12, "optB88-vdW": 0.09, "RPBE": 0.03}, {"member": "NbSi₂(10-12)", "note": "On a rigid slab the saddle has no imaginary mode, so its lowest one is left out of the rates. ", "rev-vdW-DF2": 0.05, "r²SCAN+rVV10": 0.0, "optB88-vdW": 0.2, "RPBE": 0.31}, {"member": "NiSi(010)", "rev-vdW-DF2": 0.09, "r²SCAN+rVV10": 0.09, "optB88-vdW": 0.08, "RPBE": 0.08}, {"member": "NiSi(111)", "note": "SiFI* moves an atom of the slab by 0.9 Å, so it doesn't simply lie on the face as that was cut. ", "rev-vdW-DF2": 0.09, "r²SCAN+rVV10": 0.08, "optB88-vdW": 0.08, "RPBE": 0.13}, {"member": "NiSi₂(111)", "rev-vdW-DF2": 0.61, "r²SCAN+rVV10": 0.72, "optB88-vdW": 0.67, "RPBE": 0.74}, {"member": "PtSi(011)", "note": "On a rigid slab the saddle has no imaginary mode, so its lowest one is left out of the rates.", "rev-vdW-DF2": 0.04, "r²SCAN+rVV10": 0.09, "optB88-vdW": 0.09, "RPBE": 0.36}, {"member": "TaSi₂(10-12)", "note": "I* moves an atom of the slab by 1.39 Å, so it doesn't simply lie on the face as that was cut.", "rev-vdW-DF2": 0.12, "r²SCAN+rVV10": 0.11, "optB88-vdW": 0.11, "RPBE": 0.13}, {"member": "Ti₅Si₃(0001)", "note": "SiFI2* has no spin in r²SCAN+rVV10, which would make the slab a stronger magnet. Its energy includes rev-vdW-DF2's change with spin less the clean slab's, of -0.01 eV. SiFI2* had the program's warning on its electronic state: unconfirmed state. SiFI* has no spin in r²SCAN+rVV10, which would make the slab a stronger magnet. Its energy includes rev-vdW-DF2's change with spin less the clean slab's, of -0.01 eV. SiFI* had the program's warning on its electronic state: unconfirmed state. I* has no spin in r²SCAN+rVV10, which would make the slab a stronger magnet. Its energy includes rev-vdW-DF2's change with spin less the clean slab's, of -0.03 eV. I* had the program's warning on its electronic state: unconfirmed state. The top has no spin in r²SCAN+rVV10, which would make the slab a stronger magnet. Its energy includes rev-vdW-DF2's change with spin less the clean slab's, of -0.03 eV. The top had the program's warning on its electronic state: unconfirmed state. ", "rev-vdW-DF2": 0.63, "r²SCAN+rVV10": 0.69, "optB88-vdW": 0.68, "RPBE": 0.62}, {"member": "ZrSi₂(021)", "rev-vdW-DF2": 0.19, "r²SCAN+rVV10": 0.41, "optB88-vdW": 0.25, "RPBE": 0.19}, {"member": "hexagonal MoSi₂(10-11)", "note": "SiFI* moves an atom of the slab by 0.87 Å, so it doesn't simply lie on the face as that was cut. I* moves an atom of the slab by 0.85 Å, so it doesn't simply lie on the face as that was cut. The top moves an atom of the slab by 0.96 Å, so it doesn't simply lie on the face as that was cut.", "rev-vdW-DF2": 0.18, "r²SCAN+rVV10": 0.1, "optB88-vdW": 0.14, "RPBE": 0.2}, {"member": "tetragonal MoSi₂(110)", "rev-vdW-DF2": 0.25, "r²SCAN+rVV10": 0.24, "optB88-vdW": 0.21, "RPBE": 0.15}, {"member": "tetragonal MoSi₂(112)", "rev-vdW-DF2": 0.04, "r²SCAN+rVV10": 0.05, "optB88-vdW": 0.03, "RPBE": 0.05}, {"member": "tetragonal WSi₂(112)", "note": "SiFI2* moves distant atoms of the slab by up to 0.47 Å, so its energy may include a change of the face itself. The top moves distant atoms of the slab by up to 0.43 Å, so its energy may include a change of the face itself.", "rev-vdW-DF2": 0.02, "r²SCAN+rVV10": 0.02, "optB88-vdW": 0.01, "RPBE": 0.03}, {"member": "δ-Ni₂Si(100)", "note": "On the lowest proposed path DFT found no saddle, and its start relaxed straight to the products. ", "rev-vdW-DF2": 0.07, "r²SCAN+rVV10": 0.09, "RPBE": 0.13}]}]}